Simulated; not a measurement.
{"formula": "In2SnO5", "space_group": "Cmcm", "property": "point defect", "of": {"defect": "Tm on In's site"}, "method": {"name": "r²SCAN supercell at one k-point, searched from several starting structures in PBEsol, corrected for its size, and set against HSE06's band edges, with the 4f electrons of Tm held in the core, as many as Tm³⁺ has", "program": "VASP 6.6.1, with our DFT code for the band edges and the permittivity, and pydefect 0.10.1 for the correction", "known_error": "This sort of defect wasn't checked systematically, but donors' levels deeper than 0.1 eV were 0.4 eV from measured ones on average, and anion vacancies' 0.6 eV; any level at which the 4f shell of Tm gains or loses an electron is missing, and so is any charge that needs one; formation energies were 0.5 eV off for Schottky and Frenkel pairs, nearly all in halides, and a like calculation of neutral oxygen vacancies was 0.8 eV off."}, "notes": ["Charges from +2 to −2 were calculated, in a supercell of 80 atoms whose images lie 10.5 Å apart. There, at one mean-value k-point, away from Γ, VASP relaxed 17 defect structures with PBEsol, and then, with r²SCAN, the best at each charge that the defect held. A relaxation stops, often at its first step in the second functional, once it is predicted to gain under 4 meV more in the first or 8 meV in the second, and that gain is counted. One that runs out of steps may have up to 50 meV left. The size correction (after Kumagai and Oba) uses a static permittivity of 8.4 to 12.8 by axis.", "The 4f electrons of Tm are held in the core, so any band edge, level or trapping that they would bring is left out.", "An electron that might trap itself beside it wasn't sought. Only the nearest neighbours are listed, so longer bonds may be left out. HSE06 often makes so wide a gap too narrow, by a few tenths of an eV or, in the widest, by over 2 eV, so levels may lie further from one edge or both than is given, and one just inside the true gap may be missed. The edges' error also passes into the formation energies of charged states, and of those with a shallow or localised carrier.", "The remaining notes are on the crystal's structure and ground state.", "The gap of an oxide of Zn, Cd, In or tetravalent Sn in r²SCAN is often half the real one."], "caution": "Some of these results are doubtful; see the notes after them.", "structure": {"cell": {"a": 4.019, "b": 10.726, "c": 10.5}, "sites": [["Sn", "4c", 0, 0.182, 0.25], ["In", "8f", 0, 0.1379, 0.5668], ["O", "4c", 0, 0.7451, 0.25], ["O", "8f", 0, 0.0503, 0.1158], ["O", "8f", 0, 0.2995, 0.0866]], "relaxed_in": "r²SCAN", "starting_structure": "a guess, made by putting other elements into a known structure and scaling its cell"}, "values": {"host_band_gap_eV": 2.92, "stable_charges": [0], "transition_levels": [], "formation_energy_with_fermi_level_at_valence_band_top_eV": {"0": 0.18}, "formation_energy_with_fermi_level_in_mid_gap_eV": 0.18, "growth_for_these_energies": {"favours_the_defect": "most", "chemical_potentials_from_elements_at_0_K_eV": {"Tm": -8.56, "In": -2.98}, "in_equilibrium_with": ["the phases into which the crystal would decompose, in its place", "solid In₂O₃ from the Materials Project", "solid SnO₂ from the Materials Project", "solid Tm₂Sn₂O₇ from the Materials Project"]}}, "ground_state": {"method": "r²SCAN", "program": "our DFT code", "energy_above_hull_meV_per_atom": 58, "magnetic_order": "none"}, "notes_on_the_results": {"notes": ["Aligned by the mean electrostatic potential, HSE06's valence-band top lies 0.70 eV below r²SCAN's, and its conduction-band bottom 0.23 eV above r²SCAN's, whose gap is 2.00 eV with the supercell's settings. These values leave out spin–orbit coupling, which hardly changes the ground state's gap. Unless it is said below, a deep level stays put while those edges move, so its depth changes by that edge's shift.", "At a charge of 0, it has 6 O at 2.10 to 2.37 Å, where In had 6 O at 2.08 to 2.37 Å. At a charge of +1 the defect has the localised hole. It is shared by two O, which close from 2.80 to 2.54 Å and hold 42% and 27% of its orbital.", "These energies put the crystal 58 meV per atom above its competing phases of other formulas, so it is taken as level with them, which narrows the chemical potentials' range or fixes them.", "The following capture's numbers are only for information, and aren't settled, since the energy of one of its two charges isn't. At a charge of +1 the defect can capture an electron from the conduction-band bottom, which frees 2.41 eV. The atoms then move, by 2.1 amu^½ Å in mass-weighted distance, and give 0.96 eV to phonons, so the emission peaks at 1.45 eV. Of that relaxation, 0.26 eV is the correction for the cell's size, mostly for the ions' polarisation beyond it. The motion and its forces are only those within the cell. By the forces that set off that motion, the phonons' mean energy is 52 meV, and so the Huang–Rhys factor is 19. That makes the band 0.52 eV wide at half its height in the cold, and 0.60 eV at 300 K. The two states' parabolas cross 0.55 eV up, which is the classical barrier to capture without light. Any error in HSE06's gap passes into these energies.", "A hole traps itself beside it by 0.51 eV, and in the perfect crystal by 0.49 eV, so the defect hardly binds it, and the energy and levels at a charge of +1 aren't counted.", "These numbers aren't settled, and are only for information. With the Fermi level at the valence-band top, the formation energy came out at 0.72 eV at a charge of +2 and −0.33 eV at +1. A localised carrier's energy is from an orbital of the distorted cell without it, and moves with its band edge from r²SCAN to HSE06. Counted from the valence-band top, the runs put the level (+1/0) at 0.51 eV.", "O₂ is taken as no richer than at 1000 K and 1 bar, and all else is at 0 K. No growth is in equilibrium with so unstable a crystal. Its own atoms' chemical potentials are on average 0.06 eV higher than those that are used, and one element's may be many times that, which would shift the formation energies, but not the levels."]}, "run_times": {"this_property": ["Our DFT code, r²SCAN single point (16 atoms, 48 k-points): 8 s on 4 vCPUs (AMD EPYC).", "Our DFT code, HSE06 single point with band energies (16 atoms, 81 k-points, bands at 3 k-points): 2.0 min on 16 vCPUs (AMD EPYC).", "Our DFT code, r²SCAN single point with band energies (16 atoms, 96 k-points, bands at 4 k-points): 9 s on 4 vCPUs (AMD EPYC).", "Our DFT code, r²SCAN DFPT Γ-point phonons, permittivity and Born charges with their ground state (16 atoms, 80 k-points, further k-points of its own for the field's response): 72 s on 16 vCPUs (AMD EPYC).", "pydefect, finite-size charge corrections, 20 runs: 2 to 7 s each on 4 vCPUs (AMD EPYC), summing to 58 s.", "Its runs, timed or not, include those on the perfect crystal, and any on an element, but not those behind its hull of competing phases."]}}